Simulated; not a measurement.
{"formula": "LiAsF6", "space_group": "R-3", "property": "point defect", "of": {"defect": "interstitial Li"}, "method": {"name": "HSE06 supercell at one k-point, with the atoms held where r²SCAN left them after a search in PBEsol, and corrected for its size", "program": "VASP 6.6.1, with our DFT code for the band gap and the permittivities, and pydefect 0.10.1 for the correction"}, "notes": ["Charges from +1 to −1 were calculated, in a supercell of 64 atoms whose images lie 9.9 Å apart. There, at one mean-value k-point, away from Γ, VASP relaxed seven defect structures with PBEsol, and then, with r²SCAN, the best at each charge that the defect held. A relaxation stops, often at its first step in the second functional, once it is predicted to gain under 4 meV more in the first or 8 meV in the second, and that gain is counted. One that runs out of steps may have up to 50 meV left. The size correction (after Kumagai and Oba) uses a static permittivity of 4.9 to 5.4 by axis.", "Only its likeliest places were calculated, so a lower one may have been missed. Only the nearest neighbours are listed, so longer bonds may be left out.", "The remaining notes are on the crystal's structure and ground state.", "The gap of a halide in r²SCAN is typically 25 to 35% too narrow, by our tests."], "caution": "Some of these results are doubtful; see the notes after them.", "structure": {"cell": {"a": 4.943, "c": 13.069}, "sites": [["Li", "3a", 0, 0, 0], ["As", "3b", 0, 0, 0.5], ["F", "18f", 0.0289, 0.4009, 0.2435]], "relaxed_in": "r²SCAN", "starting_structure": "a calculated one from the Materials Project"}, "values": {"host_band_gap_eV": 8.38, "stable_charges": null, "transition_levels": null}, "ground_state": {"method": "r²SCAN", "program": "our DFT code", "energy_above_hull_meV_per_atom": 0, "magnetic_order": "none"}, "repeats": [{"of": "the study of a defect in HSE06", "report": ["Where the record gives no value, any figure that this repeat has for it isn't a value either.", "Our DFT code repeated one HSE06 run for each charge that counts, on the structure that was picked from VASP's runs, with its own PAW files. Counting from the valence-band top, it has (+1/−1) at 6.59 eV (6.51 eV). VASP's values are in brackets. The gap, the step from the supercell's k-point to the true valence-band top and the permittivity weren't repeated. Our DFT code's orbitals weren't examined, so VASP's runs decide which states count.", "The repeat doesn't remove any doubt that the notes give."], "run_times": {"this_calculation": ["Our DFT code, HSE06 single point, 4 runs (1 k-point): from 32 s (65 atoms, charged cell) to 69 s (64 atoms) on 16 vCPUs (Intel Xeon), summing to 3.5 min.", "pydefect, finite-size charge corrections, 2 runs: 2 s each on 4 vCPUs (AMD EPYC).", "Our DFT code, r²SCAN single point with band energies (8 atoms, 6×6×6 k-mesh, bands at 26 k-points): 11 s on 4 vCPUs (Intel Xeon).", "Together these used 56 vCPU-minutes."]}}], "notes_on_the_results": {"notes": ["VASP then ran HSE06 on three of the defect's structures and on the perfect cell, with the atoms held. Those are the states that were stable in r²SCAN or might become so, and the hybrid hasn't tested any other charge. The valence-band top is the perfect cell's highest level, moved by r²SCAN's step from its k-point to the true top, and the gap of 8.4 eV is HSE06's by our DFT code.", "The study in r²SCAN has these doubts. A charge more negative than 0 would be unusual for this defect, and isn't counted. Whether a charge more negative than 0 is stable isn't known, since that turns on an energy that this method can't give. The hybrid ran only on its structures, so a level beside a charge of −1 isn't settled here either.", "As the Fermi level rises through the gap, the defect's charge seems to go from +1 to −1. (+1/−1) isn't settled, and came out 6.51 eV above the valence-band top and 1.87 eV below the conduction-band bottom. It takes more than one electron at once, but there the charge 0 lies 0.04 eV higher, so near that a negative U isn't shown.", "Counting from the valence-band top, the study from r²SCAN's energies, in the same gap, has (+1/0) at 6.42 eV; (0/−1) at 6.53 eV. Not all of that study's levels are settled.", "At a charge of +1, it has 6 F at 1.95 to 2.20 Å. At a charge of −1, it has 6 F at 1.89 to 2.09 Å.", "At a charge of −1 the defect has more electrons than its kind usually holds. The extra electrons may be trapped on the host's atoms beside it, and no run shows whether they would be lower if trapped far away.", "HSE06 often makes so wide a gap too narrow, by a few tenths of an eV or, in the widest, by over 2 eV, so levels may lie further from one edge or both than is given, and one just inside the true gap may be missed."], "on_the_method": {"known_error": "This sort of defect wasn't checked systematically, but donors' levels deeper than 0.1 eV were 0.3 eV from measured ones on average, and anion vacancies' 0.5 eV."}}, "run_times": {"this_property": ["Our DFT code, r²SCAN single point (8 atoms, 100 k-points): 5 s on 4 vCPUs (Intel Xeon).", "Our DFT code, HSE06 single point with band energies (8 atoms, 4×4×4 k-mesh, bands at 2 k-points): 12 s on 16 vCPUs (Intel Xeon).", "Our DFT code, r²SCAN single point with band energies (8 atoms, 6×6×6 k-mesh, bands at 4 k-points): 7 s on 4 vCPUs (Intel Xeon).", "Our DFT code, r²SCAN DFPT Γ-point phonons, permittivity and Born charges with their ground state (8 atoms, 100 k-points, further k-points of its own for the field's response): 9 s on 16 vCPUs (AMD EPYC).", "pydefect, finite-size charge corrections, 9 runs: 2 to 3 s each on 4 vCPUs, summing to 24 s.", "Its runs, timed or not, include those on the perfect crystal, and the semilocal search for the defect's structures."]}}